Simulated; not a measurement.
{"series": "Core levels after adsorption of the compounds MF3 on amorphous SiO₂ with 4.1 OH per nm²", "what_changes": "the central atom M", "about": "These values are gathered from the members' own records, and the series may have further members that aren't given here. A pair of members is compared in the methods that have both. The methods disagree on it if two put it in opposite orders, each by more than any stated margin, and it's otherwise too close to tell if one is within that margin. Signs are counted likewise. A percentage is null where the mean size is within the margin. Agreement between methods doesn't show that they're right.", "quantities": [{"quantity": "shift of the named atom's line from the free molecule's, in eV", "methods_and_checks": ["Plane-wave PAW DFT in VASP 6.6.1, as the difference of total energies with and without a core hole, corrected on a surface for the hole's periodic images. Each functional takes the same structure, which r²SCAN+rVV10 in our DFT code relaxed, mostly from a learned potential's proposal. Each element's binding energies are tied to one measured line, so the functionals' agreement on their size shows little, and it's their changes between members that test them. The runs have a frozen core, and on our test molecules r²SCAN's 2p shifts of Al, Si, P and S were on average 6 to 7% larger than all-electron PySCF's, by up to 0.6 eV, and some metals' were off by as large a share or more. A small shift whose initial- and final-state parts nearly cancel can be off by a larger one. A member with unlike atoms of an element gives the sort that its note names. Unless the quantity names an element, that atom can be of another element from one member to the next, as the one that binds comes first. Outside metals each face has its own zero, its vacuum level, so a change of binding energy between faces includes that of their potentials, and spectra wouldn't show it as it stands. Members can differ in their site and coverage, and their own records have the known errors."], "members": [{"member": "BF3", "note": "1s of B in BF3, bonded to 3 F, and to O of the surface; counted from free BF3's B bonded to 3 F; its sort is unchecked against measurements", "r²SCAN": -2.21, "HSE06": -2.24, "PBEsol": -2.19}, {"member": "ClF3", "note": "2p3/2 of Cl in ClF3 (which has no bond to the surface), bonded to 3 F; counted from free ClF3's Cl bonded to 3 F; its own record has a doubt; its sort is unchecked against measurements. Its energy was slow to settle, probably as electrons drifted into a level that the hole pulls down, so every functional's value may include some or all of that transfer. Its values, but for PBEsol's, are from a second start, which stops sooner, with less transfer of electrons, and where a transfer is real the first may be the better.", "HSE06": -1.35, "PBEsol": -1.7}]}, {"quantity": "F 1s binding energy from the clean face's vacuum level, in eV", "methods_and_checks": ["Plane-wave PAW DFT in VASP 6.6.1, as the difference of total energies with and without a core hole, corrected on a surface for the hole's periodic images. Each functional takes the same structure, which r²SCAN+rVV10 in our DFT code relaxed, mostly from a learned potential's proposal. Each element's binding energies are tied to one measured line, so the functionals' agreement on their size shows little, and it's their changes between members that test them. The runs have a frozen core, and on our test molecules r²SCAN's 2p shifts of Al, Si, P and S were on average 6 to 7% larger than all-electron PySCF's, by up to 0.6 eV, and some metals' were off by as large a share or more. A small shift whose initial- and final-state parts nearly cancel can be off by a larger one. A member with unlike atoms of an element gives the sort that its note names. Unless the quantity names an element, that atom can be of another element from one member to the next, as the one that binds comes first. Outside metals each face has its own zero, its vacuum level, so a change of binding energy between faces includes that of their potentials, and spectra wouldn't show it as it stands. Members can differ in their site and coverage, and their own records have the known errors."], "members": [{"member": "BF3", "note": "1s of F in BF3, bonded to B; the mean of 2 at 692.26 and 1 at 692.41 in r²SCAN; its sort is unchecked against measurements", "r²SCAN": 692.31, "HSE06": 692.27, "PBEsol": 692.26}, {"member": "ClF3", "note": "1s of F in ClF3 (which has no bond to the surface), bonded to Cl; the mean of 2 at 690.96 and 1 at 693.16 in r²SCAN; its own record has a doubt; its sort is unchecked against measurements. At least one line's energy was slow to settle, probably as electrons drifted into a level that the hole pulls down, so every functional's value may include some or all of that transfer. At least one line's values, but for PBEsol's, are from a second start, which stops sooner, with less transfer of electrons, and where a transfer is real the first may be the better.", "PBEsol": 691.62}]}]}